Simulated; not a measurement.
{"film": "amorphous In–Zn oxide (In:Zn = 1:2)", "defect": "an oxygen vacancy", "method": "Plane-wave PAW DFT in VASP 6.6.1, with the potentials In_d, Ga_d_GW, Zn, O and H, at 450 eV, in a periodic amorphous cell of about 72 metal atoms, made self-consistent at the one k-point (¼, ¼, ¼). Each run begins with a rough one in PBEsol, which in a charged cell gives a BRMIX warning, as it starts from neutral atoms. Every run is a single point at a structure that r²SCAN relaxed in our DFT code, in a cell that a learned potential had quenched. A defect's structure is a minimum from a search about one site. It needn't be the lowest there, nor its charge the stable one. The cell has one defect for about 100 O, and a uniform background cancels any charge. Its O are matched to the perfect film's by the least movement, which also names any vacant site, and a distance from the defect is from the nearest of that site and its H. r²SCAN and LAK are meta-GGAs, and HSE06 is a screened hybrid. A quadrupole coupling, as NMR sees it, is C_Q = eQV_zz/h, where V_zz is the largest principal value in size of the electric field gradient at the nucleus, with the atoms at rest and no spin. η is that tensor's asymmetry, from 0 to 1, and near 1 the sign of C_Q means little. Q is 2.85783 for ²H, −25.58 for ¹⁷O, 772 for ¹¹⁵In, 107 for ⁷¹Ga and 122 for ⁶⁷Zn, in mb (Pyykkö, Mol. Phys. 116, 1328, 2018), the last good to 8%. The cores are frozen, so their polarisation is left out. The atoms described are any H, any hydroxyl's O, the nearest metal to any H on metal and, where electrons are trapped, the nearby metal or pair of metals whose spheres gain most s electrons in r²SCAN. Beside an H, those must also match the metals that hold the electrons in our DFT code. If that leaves no O or no metal, the most changed one is added, which is that within 4 Å whose 1s level the defect moves most, up or down. In, Ga and Zn count as bonded to O within 2.65, 2.35 and 2.5 Å, and to H within 2.45, 2.2 and 2.25, and H to O within 1.3.", "film's_making": "The film is modelled by 7 cubic, periodic and stoichiometric cells of 156 atoms, with no surface and no hydrogen of their own. A learned potential cooled each from a melt, at 10 K/ps from 1,900 to 700 K, at no pressure. 1 more of this film's cells was dropped for beginning to crystallise. r²SCAN relaxed the cells to zero pressure, though a cube keeps a shear stress of about 1 GPa, and aged them: it put a vacancy (neutral, and +2) or a proton at each O, or a hydride beside each metal atom, relaxed, undid that and relaxed again, and kept any form that was over 0.04 eV lower with no O–O or metal–metal bond. A wider search can still find lower ones. A sputtered or ALD film isn't made so, and its structure may differ.", "known_errors": "Against PySCF's r²SCAN with all electrons in 11 small molecules, the gradients at In, Ga and Zn were on average 10 to 12% too small with the usual potentials, and 2 to 4% with semicore ones, which free the next s and p shells. With either they were about 4% too small at O, and 3% too large at H. In four cells of amorphous InGaZnO₄, semicore potentials raised In's by 10%, Ga's by 9% and Zn's by 4%. No value here is corrected for that. In five defects' cells with the usual potentials, a cutoff of 600 eV or four k-points moved an element's in r²SCAN by under 1% on average. No larger cell was tried, and no second code has repeated a film.", "lab_check": "Against seven measured couplings of Zn, Ga and O in crystalline oxides and hydroxides, r²SCAN's median miss was 20%, which misses our bar of 15%, LAK's 20% and HSE06's 18%. r²SCAN's were 20 to 26% too small at three Ga, 43% at the one Zn, and up to 17% too large at three O. With semicore potentials, which we tried afterwards, its median miss was 18%. We found none at In or H, or in a film.", "series": "Quadrupole couplings: oxygen vacancies in amorphous In–Zn oxide (In:Zn = 1:2)", "cell": {"name": "cell 7, site 108", "atoms_with_no_defect": "In24 Zn48 O84", "side_Å": 12.44, "film's_density_g/cm³": 6.17}, "charge": "0", "metals_about_the_vacant_site_in_the_perfect_film": "InZn3", "atoms_within_4_Å_of_the_defect_or_described_below,_by_their_numbers_in_this_cell,_xyz_in_Å": "the vacant site: 0.00 0.00 0.00; Zn 30: 1.48 0.05 0.92; In 4: 1.07 1.84 -1.03; Zn 31: -1.85 0.00 1.54; Zn 68: -0.38 -1.70 -2.09; O 105: -2.67 1.05 0.19; O 146: -0.76 1.68 -2.28; Zn 35: -2.32 0.63 -1.72; O 140: 1.32 0.19 2.85; O 82: 2.78 -1.36 0.81; O 88: 2.88 0.27 -1.59; O 98: -2.22 -1.24 -2.20; O 149: -2.23 -1.81 1.98; O 141: 0.49 -0.80 -3.44; O 127: 0.24 -3.40 -1.58; O 85: -1.66 0.97 3.23; Zn 51: 2.35 -0.79 -3.09", "about_this_form": ["In r²SCAN this form's highest filled level lies 0.3 to 0.7 eV under the conduction edge. ", "The perfect film here is a lower form of the cell, to which the search for this defect led."], "nuclei": [{"nucleus": "¹⁷O of atom 141", "is": "the most changed O within 4 Å", "neighbours_(and_how_many_O_each_metal_has)": "Zn at 1.84 Å (3 O), Zn at 1.89 Å (4 O), In at 2.02 Å (5 O)", "from_the_defect_Å": 3.56, "in_the_perfect_film": "Zn at 1.85 Å (3 O), Zn at 1.97 Å (4 O), In at 2.11 Å (5 O), In at 2.46 Å (6 O)", "moved_from_there_Å": 0.8, "in_the_perfect_film_in_r²SCAN": {"C_Q_MHz": 3.38, "η": 0.95}, "C_Q_MHz": {"r²SCAN": 3.92, "LAK": 3.6, "HSE06": 4.13}, "η": {"r²SCAN": 0.76, "LAK": 0.78, "HSE06": 0.77}}, {"nucleus": "¹¹⁵In of atom 4", "is": "a metal with a share of the trapped electrons", "neighbours": "O at 2.14, 2.22, 2.24 and 2.46 Å; nearest metal Zn at 2.69 Å", "from_the_defect_Å": 2.37, "in_the_perfect_film": "O at 2.07, 2.14, 2.20, 2.29, 2.31 and 2.46 Å; nearest metal Zn at 3.11 Å", "moved_from_there_Å": 0.39, "s_electrons_gained_in_r²SCAN": 0.14, "in_the_perfect_film_in_r²SCAN": {"C_Q_MHz": 216, "η": 0.7}, "C_Q_MHz": {"r²SCAN": -325, "LAK": -332, "HSE06": -347}, "η": {"r²SCAN": 0.3, "LAK": 0.29, "HSE06": 0.29}}, {"nucleus": "⁶⁷Zn of atom 30", "is": "a metal with a share of the trapped electrons", "neighbours": "O at 1.92 and 1.94 Å; nearest metal In at 2.69 Å", "from_the_defect_Å": 1.75, "in_the_perfect_film": "O at 1.88, 1.92, 1.93 and 2.23 Å; nearest metal In at 3.11 Å", "moved_from_there_Å": 0.36, "s_electrons_gained_in_r²SCAN": 0.08, "in_the_perfect_film_in_r²SCAN": {"C_Q_MHz": 37.4, "η": 0.3}, "C_Q_MHz": {"r²SCAN": 43.8, "LAK": 44.7, "HSE06": 44.8}, "η": {"r²SCAN": 0.1, "LAK": 0.12, "HSE06": 0.13}}], "other_atoms_within_4_Å": {"columns": "the atom (and its neighbours), its distance from the defect in Å, C_Q in MHz in the perfect film in r²SCAN, the same here in r²SCAN, LAK and HSE06, and η here in r²SCAN", "rows": ["Zn 31 (3 O, was 4 O) 2.41 12.6 45.7 46.5 46.5 0.30", "Zn 68 (3 O, was 4 O) 2.71 -11.7 54.4 55.2 55.0 0.15", "O 105 (In2Zn2) 2.87 1.40 -1.75 -1.69 -1.77 0.58", "O 146 (In2Zn2) 2.93 -1.64 -1.71 -1.64 -1.79 0.47", "Zn 35 (4 O) 2.96 22.3 22.5 23.0 22.8 0.20", "O 140 (Zn4) 3.15 2.43 1.68 1.60 1.71 0.64", "O 82 (In2Zn) 3.20 5.23 4.95 4.54 5.27 0.48", "O 88 (In2Zn2, was In2Zn3) 3.30 -2.31 1.80 1.73 1.94 0.63", "O 98 (InZn3) 3.37 -2.09 -2.04 -1.97 -2.09 0.75", "O 149 (Zn4) 3.49 -2.06 -2.91 -2.73 -3.02 0.68", "O 127 (InZn3) 3.76 2.84 2.79 2.73 2.86 0.59", "O 85 (InZn3) 3.76 2.24 2.60 2.39 2.74 0.03", "Zn 51 (4 O, was 3 O) 3.96 41.3 19.3 19.5 19.8 0.57"]}, "run_times": ["r²SCAN ground state, with core levels and field gradients, in VASP, 2 runs (155 to 156 atoms): 237 to 452 s each on 16 vCPUs (AMD EPYC, Intel Xeon).", "LAK ground state, with core levels and field gradients, in VASP (155 atoms): 578 s on 16 vCPUs (AMD EPYC).", "HSE06 ground state, with core levels and field gradients, in VASP (155 atoms): 1,522 s on 16 vCPUs (AMD EPYC)."]}